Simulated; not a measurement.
{"property": "how strain changes a point defect's energies", "host": "fcc Al", "formula": "Al", "defect": "S on a site of Al", "symbol": "S_Al", "method": "Plane-wave PAW DFT, in a supercell of 108 sites with 8×8×8 k-points, Methfessel–Paxton smearing of 0.2 eV and the defect's own symmetry, at 0 K and without vibrations, dispersion or spin–orbit coupling. It started on that site and was rattled and relaxed, and no other site was searched. PBEsol relaxed the atoms to 0.005 eV/Å without strain, and to 0.01 at each strain of the series. r²SCAN and RPBE each moved the atoms again, without strain. Each method has its own lattice and elastic constants, and its cutoff's middle is 390 eV in PBEsol, 450 eV in r²SCAN and 390 eV in RPBE. Each relaxed cell was searched for lower electronic states of that symmetry. A strained one starts from the unstrained structure and magnetic order, so another form may come lower under strain. Dipoles come from the stress less the perfect supercell's, averaged over the defect's own symmetry.", "known_error": "On about 4×4×4 k-points the main method (PBEsol, or RPBE in Fe, Co and Ni) missed 63 measured volumes of solutes and vacancies in elemental metals by just over 25% of their mean size on average, with every clear sign right, which narrowly fails a mark that was set beforehand. It was worst in iron and for both vacancies that were checked, whose contractions came out about twice the measured ones. No compound was checked. The series' departures from straight lines depend on the k-mesh, and are unsure.", "definitions": "Strain and stress are positive in tension. The conventional cell's a lies along x and its b in the plane of x and y, and tensors are listed as xx, yy, zz, yz, xz and xy. The elastic dipole is minus the formation energy's slope in the strain, with the atoms' chemical potentials fixed. The relaxation volume is that energy's slope in the pressure, where 1 Å³ is 6.24 meV/GPa. It's the crystal's change of volume at a fixed number of sites. An atom's listed neighbours are only its nearest, and may leave out bonds that are over about a tenth longer. Under biaxial strain the crystal is a film on the named plane with a free face, and under uniaxial stress a bar along the named direction with free sides, both by linear elasticity. Slopes are for the printed orientation under each equivalent plane or direction. The series takes at each sign the one that lowers the energy most, as if the defect could turn.", "notes": [], "host_crystal": {"space_group": "Fm-3m", "a_b_c_Å": {"PBEsol": [4.015, 4.015, 4.015], "r²SCAN": [3.994, 3.994, 3.994], "RPBE": [4.065, 4.065, 4.065]}, "volume_per_atom_Å3": {"PBEsol": 16.18, "r²SCAN": 15.93, "RPBE": 16.8}, "bulk_modulus_GPa": {"PBEsol": 82, "r²SCAN": 92, "RPBE": 76}, "elastic_constants_in_PBEsol_GPa": {"C11": 118, "C12": 64, "C44": 36}}, "structure_in_PBEsol": {"point_group_within_0.04_Å": "3m", "in_words": "One S has 3 Al at 2.42 Å, and lies 0.66 Å from a site of Al, which in the perfect crystal has 12 neighbours at a mean 2.84 Å.", "nearest_atoms_Å": ["S 0.00 0.00 0.00", "Al 1.69 1.69 -0.44", "Al 1.69 -0.44 1.69", "Al -0.44 1.69 1.69"]}, "Bader_charges_and_volumes_in_PBEsol": "S -1.72 e and 22.9 Å³", "elastic_dipole_eV": {"PBEsol": [2.2, 2.2, 2.2, -0.5, -0.5, -0.5], "r²SCAN": [3.9, 3.9, 3.9, -0.7, -0.7, -0.7], "RPBE": [3.3, 3.3, 3.3, -0.7, -0.7, -0.7]}, "relaxation_volume_Å3": {"PBEsol": 4.4, "r²SCAN": 6.8, "RPBE": 6.9}, "slopes_of_the_formation_energy": {"meV_per_%_of_biaxial_strain": {"(1 1 1)": {"PBEsol": -45, "r²SCAN": -72, "RPBE": -63}, "(1 -1 -1), (1 1 -1), (1 -1 1)": {"PBEsol": -18, "r²SCAN": -38, "RPBE": -26}}, "meV_per_%_of_strain_under_uniaxial_stress": {"[1 0 0], [0 1 0], [0 0 1]": {"PBEsol": -7, "r²SCAN": -13, "RPBE": -10}}}, "agreement_of_the_methods": "Each of the defect's volumes and slopes has 3 methods. Of the 4 that aren't close to zero, they agree on every sign, and their range is a median 43% of the largest size.", "series_in_PBEsol": {"hydrostatic_pressure": {"volume_change_%": [-1.5, 0.0, 1.5], "pressure_GPa": [1.28, 0.0, -1.19], "defect": {"change_in_formation_energy_meV": [31, 0, -36], "mean_distance_from_S_to_its_3_nearest_Al_Å": [2.439, 2.424, 2.412]}}, "biaxial_strain_on_(1 1 1)_unless_another_is_named": {"strain_%": [-2.0, -1.0, 0.0, 1.0, 2.0], "stress_GPa": [-3.16, -1.48, 0.0, 1.28, 2.36], "volume_change_per_unit_strain": 1.12, "defect": {"plane": ["(1 -1 -1)", "(1 -1 -1)", null, "(1 1 1)", "(1 1 1)"], "change_in_formation_energy_meV": [31, 19, 0, -46, -103], "mean_distance_from_S_to_its_3_nearest_Al_Å": [2.439, 2.43, 2.424, 2.404, 2.389]}}, "uniaxial_stress_along_[1 0 0]_unless_another_is_named": {"strain_%": [-1.0, 0.0, 1.0], "stress_GPa": [-0.74, 0.0, 0.73], "volume_change_per_unit_strain": 0.3, "defect": {"change_in_formation_energy_meV": [6, 0, -6], "mean_distance_from_S_to_its_3_nearest_Al_Å": [2.427, 2.424, 2.422]}}}, "run_times": ["PBEsol relaxation, in the DFT code (108 atoms): 22 s on 16 vCPUs (AMD EPYC).", "PBEsol relaxation and search for lower states of the perfect supercell, in the DFT code (108 atoms): 41 s on 16 vCPUs (AMD EPYC).", "PBEsol relaxation and search for lower states, in the DFT code, in which at least one calculation stopped for want of memory (108 atoms): 563 s on 16 vCPUs (Intel Xeon).", "PBEsol relaxation and search for lower states, in the DFT code (108 atoms): 407 s on 32 vCPUs (AMD EPYC 9755).", "PBEsol relaxations and searches for lower states under strain of the perfect supercell, in the DFT code, 4 runs (108 atoms): 75 to 916 s each on 16 vCPUs (AMD EPYC, AMD EPYC 9755).", "PBEsol relaxations and searches for lower states under strain, in the DFT code, in which at least one calculation stopped for want of memory, 3 runs (108 atoms): 250 to 274 s each on 16 vCPUs (AMD EPYC, Intel Xeon, Intel Xeon 6975P-C).", "PBEsol relaxations and searches for lower states under strain, in the DFT code, 3 runs (108 atoms): 843 to 1,229 s each on 32 vCPUs (AMD EPYC, Intel Xeon).", "PBEsol relaxations and searches for lower states under strain, in the DFT code, in which at least one calculation stopped for want of memory, 2 runs (108 atoms): 311 to 373 s each on 32 vCPUs (AMD EPYC, Intel Xeon).", "r²SCAN relaxation and search for lower states of the perfect supercell, in the DFT code (108 atoms): 57 s on 16 vCPUs (AMD EPYC).", "r²SCAN relaxation and search for lower states, in the DFT code, in which at least one calculation stopped for want of memory (108 atoms): 517 s on 16 vCPUs (AMD EPYC 9755).", "r²SCAN relaxation and search for lower states, in the DFT code (108 atoms): 468 s on 32 vCPUs (AMD EPYC 9755).", "RPBE relaxation and search for lower states of the perfect supercell, in the DFT code (108 atoms): 39 s on 16 vCPUs (AMD EPYC).", "RPBE relaxation and search for lower states, in the DFT code, in which at least one calculation stopped for want of memory (108 atoms): 656 s on 16 vCPUs (Intel Xeon Platinum 8488C).", "RPBE relaxation and search for lower states, in the DFT code (108 atoms): 305 s on 32 vCPUs (AMD EPYC 9755)."]}